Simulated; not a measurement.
{"formula": "KPaSe2S", "space_group": "P4/mmm", "property": "orbital make-up of the electronic states", "method": {"name": "r²SCAN+rVV10, with Löwdin's projections of the states", "program": "our DFT code", "known_error": "In our tests on 61 crystals, our DFT code and VASP agreed within 0.05 eV on a centre and 1 point on a share nine times in ten, but another choice of orbitals often changes a share by 10 to 60% of itself, and typically moves a centre by 0.1 eV, or by 0.3 for an early metal's d and 0.7 for a metal's p."}, "notes": ["Our DFT code projects the states on free atoms' orbitals, made orthogonal by Löwdin's method, and our own script averages over energy, so counts and shares are approximate.", "A shell's centre is the mean energy of the middle 80% of its filled states, over all its element's atoms, and its marks are the means around their 10% and 90% points. Its count includes its share of the bonds, so a formally empty shell has one too.", "Energies are from the valence-band top, and states are counted down to −12 eV, or −17 for K 3p, Pa 6d, Se 4p and S 3p. A shell may have gaps between its marks, so its centre is a mean and needn't be a level. Weight in a distant band can pull a mark far out, and the centre too.", "In reality the 5f states of Pa are much changed by spin–orbit coupling and by correlation, which are left out, so their figures are only a rough guide.", "The shares of the highest filled and the lowest empty state are means over any states that are degenerate with them. Those within 0.3 eV can differ, since a flatter band nearby can outweigh that state.", "The rest of the states lies in shells that aren't named, such as most elements' outer s, or in no orbital, as between the atoms. Most metals' empty p shells aren't projected on, so their neighbours' counts and shares take in part of that weight.", "The d shell of Pa is wide enough to take in part of the neighbours' states, so its weight in the filled states can be too high.", "These states are calculated without spin–orbit coupling, which would split Se 4p.", "The remaining notes are on the crystal's structure and ground state.", "Few compounds of Pa have been made, so a missing competing phase is likelier than usual.", "With spin–orbit coupling a gap in r²SCAN+rVV10 is usually too narrow, so it needn't be nearer the real one than the gap without."], "caution": "The crystal's structure or ground state is in some doubt; see the notes after the results.", "structure": {"cell": {"a": 5.477, "c": 5.19}, "sites": [["K", "1a", 0, 0, 0], ["Pa", "1d", 0.5, 0.5, 0.5], ["Se", "2e", 0, 0.5, 0.5], ["S", "1c", 0.5, 0.5, 0]], "relaxed_in": "r²SCAN+rVV10", "starting_structure": "a calculated one from the Alexandria database"}, "values": {"filled_shells": {"K 3p": {"electrons_per_atom": 6.0, "centre_eV": -13.81, "lower_mark_eV": -13.9, "upper_mark_eV": -13.8}, "Pa 6d": {"electrons_per_atom": 2.8, "centre_eV": null, "lower_mark_eV": null, "upper_mark_eV": -2.1}, "Pa 5f": {"electrons_per_atom": 1.7, "centre_eV": -1.74, "lower_mark_eV": -3.1, "upper_mark_eV": -1.0}, "Se 4p": {"electrons_per_atom": 4.5, "centre_eV": -2.07, "lower_mark_eV": -3.5, "upper_mark_eV": -0.9}, "S 3p": {"electrons_per_atom": 4.4, "centre_eV": -2.47, "lower_mark_eV": -3.8, "upper_mark_eV": -1.1}}, "shares_within_0.3_eV_of_the_valence_band_top_percent": {"Se 4p": 80, "S 3p": 15, "Pa 5f": 5, "the rest": 1}, "shares_within_0.3_eV_of_the_conduction_band_bottom_percent": {"Pa 5f": 93, "Pa 6d": 4, "Se 4p": 1, "the rest": 2}, "shares_of_the_highest_filled_state_percent": {"Se 4p": 100}, "shares_of_the_lowest_empty_state_percent": {"Pa 5f": 92, "the rest": 8}}, "ground_state": {"method": "r²SCAN+rVV10", "program": "our DFT code", "energy_above_hull_meV_per_atom": 39, "magnetic_order": "none"}, "notes_on_the_results": {"notes": ["Part of Pa 6d lies far down, among the s bands, which pull its lower mark down to −12.3 eV, and can pull its centre too, which comes out at −4.46 eV, so neither is given as a value.", "The highest energy at which K 3p holds most of the states is −13.77 eV, and the next band begins 0.80 eV above that.", "The remaining notes are on the crystal's structure and ground state.", "At its size, the gap in r²SCAN+rVV10 is typically 20 to 40% too narrow, by our tests, and can be under half the real one."]}, "run_times": {"this_property": ["Our DFT code, r²SCAN+rVV10 single point with density of states (5 atoms, 5×5×5 k-mesh, 1,100-point k-mesh for the density of states): 7 s on 16 vCPUs (AMD EPYC)."]}}